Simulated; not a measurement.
{"formula": "CsYTiS4", "space_group": "P2_1/m", "property": "effective masses", "method": {"name": "r²SCAN+rVV10 without spin–orbit coupling or phonons, as the bare bands' conductivity masses, averaged over each edge's carriers at 300 K", "program": "The DFT code and BoltzTraP2 26.3.1", "known_error": "In our tests against HSE06 with spin–orbit coupling, r²SCAN's mean masses were 8% off for the electrons of 12 semiconductors and 13% off for the holes of nine, which were mostly too light."}, "notes": ["A carrier's mass is the harmonic mean over directions.", "The distance to the next band is the least at one k-point, among the states within 0.1 eV of the edge.", "Coordinates of k are in the reciprocal axes of the conventional cell.", "The remaining notes are on the crystal's structure and ground state.", "The gap in r²SCAN+rVV10 is typically 20 to 30% too narrow, by our tests."], "caution": "Some of these results are doubtful; see the notes after them.", "values": {"electron_mass_mₑ": 2.6, "electron_masses_by_direction_mₑ": {"along b": 1.1, "at 8° from a": 5.0, "at 8° from the normal to the ab plane": 12}, "electron_density_of_states_mass_mₑ": 3.9, "effective_density_of_conduction_states_at_300_K_per_cm3": 1.9e+20, "conduction_bottom_at": "zone-boundary point k = (0, 0, 0.5)", "distance_to_the_next_conduction_band_eV": 0.06, "hole_mass_mₑ": 1.4, "hole_masses_by_direction_mₑ": {"along b": 0.55, "at 7° from a": 4.5, "at 7° from the normal to the ab plane": 23}, "hole_density_of_states_mass_mₑ": 3.0, "effective_density_of_valence_states_at_300_K_per_cm3": 1.3e+20, "valence_top_at": "zone-boundary point k = (0.5, 0, 0)", "distance_to_the_next_valence_band_eV": 0.16}, "structure": {"cell": {"a": 6.542, "b": 6.748, "c": 9.426, "beta": 109.59}, "sites": [["Cs", "2e", 0.2373, 0.25, 0.4424], ["Y", "2e", 0.2846, 0.25, 0.9556], ["Ti", "2e", 0.7267, 0.25, 0.8373], ["S", "2e", 0.9303, 0.25, 0.6885], ["S", "2e", 0.9487, 0.25, 0.0723], ["S", "4f", 0.4877, 0.5042, 0.8062]], "relaxed_in": "r²SCAN+rVV10", "starting_structure": "a calculated one from the Alexandria database"}, "ground_state": {"method": "r²SCAN+rVV10", "program": "dft", "energy_above_hull_meV_per_atom": 33, "magnetic_order": "none"}, "notes_on_the_results": {"notes": ["HSE06 puts the conduction bottom near k = (0.38, 0, −0.07), so the electrons' masses may differ from these."]}, "run_times": {"this_property": ["r²SCAN+rVV10 single point with band energies, 5 runs (14 atoms, 24 k-points): from 15 s (bands at 48 k-points) to 24 s (bands at 252 k-points) on 16 vCPUs, summing to 90 s.", "BoltzTraP2, band interpolation and Boltzmann transport (14 atoms, 8 bands, 522 irreducible k-points): 5 s on 4 vCPUs (AMD EPYC).", "Together these used 24 vCPU-minutes."]}}